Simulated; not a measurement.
{"formula": "BaGaSb", "space_group": "P3m1", "property": "Pockels effect", "method": {"name": "r²SCAN perturbation theory for χ⁽²⁾, the Raman tensors and the Born charges, and r²SCAN+rVV10 finite displacements for the vibrations at Γ, in a clamped cell at 0 K and at low optical frequency", "program": "The DFT code, with our own scripts for combining those by Veithen, Gonze and Ghosez's formula", "known_error": "The error of these figures isn't known, since our tests against measurement counted no such run."}, "notes": ["The values leave out spin–orbit coupling."], "caution": "Some of these results are doubtful; see the notes after them.", "values": {"largest_r_pm_per_V": null, "largest_n3r_pm_per_V": null, "largest_n3r_over_the_permittivity_along_the_field_pm_per_V": null}, "structure": {"cell": {"a": 4.557, "c": 5.302}, "sites": [["Ba", "1a", 0, 0, 0], ["Ga", "1b", "1/3", "2/3", 0.3628], ["Sb", "1c", "2/3", "1/3", 0.5585]], "relaxed_in": "r²SCAN+rVV10", "starting_structure": "a calculated one from the Alexandria database"}, "ground_state": {"method": "r²SCAN+rVV10", "program": "dft", "energy_above_hull_meV_per_atom": 60, "magnetic_order": "none"}, "notes_on_the_results": {"notes": ["This run failed a check, so its figures are only in these notes, as calculated, and aren't given as values. In r²SCAN+rVV10 the gap is only 0.28 eV, under our limit of 0.3 eV, below which a response of third order may be far off.", "The electrons' response keeps r²SCAN's own gap, which is about 0.5 eV on its k-mesh, though a mesh can miss the band edges. The cell is clamped, as above its acoustic resonances, so the part that a piezoelectric strain adds is left out.", "r in pm/V, with its electrons' and its ions' parts in brackets, and x along a and z along c: r₂₂ = +9.72 (+9.65, +0.07), r₃₃ = +7.42 (+5.23, +2.19), r₅₁ = +6.27 (+5.47, +0.80), r₁₃ = +2.10 (+3.28, −1.18), and symmetry gives the rest.", "The largest coefficient for any polarisation of the light and direction of the field is 13.2 pm/V, for light polarised at θ = 62° from z and φ = −30° from x, and a field at θ = 76° from z and φ = −30° from x. The clamped permittivity along that field is 29.1.", "Of that coefficient, taken as positive, the electrons give +12.6 pm/V and the ions +0.59. The ions' largest parts come from the vibrations at 166 cm⁻¹ (+0.44 pm/V, with its kinetic energy 74% on Ga and 24% on Sb), 99 cm⁻¹ (+0.25 pm/V, with 56% on Ba and 39% on Sb) and 108 cm⁻¹ (−0.16 pm/V, with 55% on Ba and 42% on Sb).", "The electrons' refractive index n at low frequency is 4.831 for light polarised across c and 3.738 along it. A field E changes the refractive index n by −n³rE/2.", "The product n³r reaches 1315 pm/V, for light polarised at θ = 75° from z and φ = −30° from x, and a field at θ = 79° from z and φ = −30° from x. There n is 4.720 and r is 12.5 pm/V, of which the electrons give +12.2 pm/V and the ions +0.28. The ions' largest parts come from the vibrations at 166 cm⁻¹ (+0.35 pm/V, with its kinetic energy 74% on Ga and 24% on Sb) and 108 cm⁻¹ (−0.23 pm/V, with 55% on Ba and 42% on Sb).", "The ratio of n³r to the clamped permittivity along the field reaches 46.0 pm/V, for light polarised at θ = 74° from z and φ = −30° from x, and a field at θ = 59° from z and φ = −30° from x. There n is 4.710, the clamped permittivity is 26.9, and r is 11.8 pm/V, of which the electrons give +11.9 pm/V and the ions −0.06. The ions' largest parts come from the vibrations at 108 cm⁻¹ (−0.59 pm/V, with its kinetic energy 55% on Ba and 42% on Sb) and 166 cm⁻¹ (+0.31 pm/V, with 74% on Ga and 24% on Sb).", "The remaining notes are on the crystal's structure and ground state.", "In r²SCAN+rVV10, a gap as narrow as this crystal's is often half the real one, or less."]}, "run_times": {"this_property": ["r²SCAN DFPT Raman tensors and χ⁽²⁾ with their ground state (3 atoms, 5×5×5 k-mesh, 648-point k-mesh for the density and further k-points of its own for the field's response): 4.2 min on 16 vCPUs (AMD EPYC).", "r²SCAN+rVV10 finite-difference Γ-point phonons with their ground state (3 atoms, 448 k-points): 15 s on 16 vCPUs (AMD EPYC).", "r²SCAN DFPT permittivity and Born charges with their ground state (3 atoms, 448 k-points, further k-points of its own for the field's response): 67 s on 4 vCPUs (AMD EPYC).", "Together these used 75 vCPU-minutes."]}}